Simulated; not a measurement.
{"formula": "K3Tm2YSe6", "space_group": "C2/m", "property": "effective masses", "method": {"name": "r²SCAN+rVV10 without spin–orbit coupling or phonons, as the bare bands' conductivity masses, averaged over each edge's carriers at 300 K", "program": "Our DFT code and BoltzTraP2 26.3.1", "known_error": "We have no test with 4f electrons in the core, and in our tests against HSE06 with spin–orbit coupling, r²SCAN's mean masses were 8% off for the electrons of 12 semiconductors and 13% off for the holes of nine, which were mostly too light."}, "notes": ["A carrier's mass is the harmonic mean over directions.", "The distance to the next band is the least at one k-point, among the states within 0.1 eV of the edge.", "Real 4f levels, which are left out, can lie within the gap, and then take the place of a band edge.", "Coordinates of k are in the reciprocal axes of the conventional cell.", "The remaining notes are on the crystal's structure and ground state.", "Tm is calculated as trivalent, with its 4f electrons held in the core, so their moment and levels are left out. Its PAW file is pslibrary's, regenerated with an added f projector that was set by agreement with VASP.", "Tm's empty 4f level may really lie below the conduction band, and narrow the gap.", "The gap in r²SCAN+rVV10 is usually too narrow, unless a real 4f level lies inside it."], "structure": {"cell": {"a": 7.16, "b": 12.403, "c": 7.916, "beta": 107.55}, "sites": [["K", "2a", 0, 0, 0], ["K", "4g", 0, 0.3342, 0], ["Tm", "4h", 0, 0.1668, 0.5], ["Y", "2d", 0, 0.5, 0.5], ["Se", "4i", 0.2314, 0, 0.7057], ["Se", "8j", 0.2372, 0.3314, 0.706]], "relaxed_in": "r²SCAN+rVV10", "starting_structure": "a calculated one from the Alexandria database"}, "values": {"electron_mass_mₑ": 0.52, "electron_masses_by_direction_mₑ": {"along a": 0.46, "along b": 0.46, "normal to the ab plane": 0.72}, "electron_density_of_states_mass_mₑ": 1.4, "effective_density_of_conduction_states_at_300_K_per_cm3": 4.1e+19, "conduction_bottom_at": "zone-boundary point k = (0.5, 0.5, −0.5)", "distance_to_the_next_conduction_band_eV": 0.38, "hole_mass_mₑ": 0.69, "hole_masses_by_direction_mₑ": {"along a": 0.5, "along b": 0.5, "normal to the ab plane": 3.1}, "hole_density_of_states_mass_mₑ": 1.4, "effective_density_of_valence_states_at_300_K_per_cm3": 3.9e+19, "valence_top_at": "Γ", "distance_to_the_next_valence_band_eV": 0.0}, "ground_state": {"method": "r²SCAN+rVV10", "program": "our DFT code", "energy_above_hull_meV_per_atom": 1, "magnetic_order_without_4f_moments": "none"}, "notes_on_the_results": {"notes": ["Two bands meet at the valence top, to within 5 meV."]}, "run_times": {"this_property": ["Our DFT code, r²SCAN+rVV10 single point with band energies, 6 runs (12 atoms, 30 k-points): from 15 s (bands at 53 k-points) to 40 s (bands at 320 k-points) on 16 vCPUs (Intel Xeon), summing to 2.7 min.", "BoltzTraP2, band interpolation and Boltzmann transport (12 atoms, 6 bands, 783 irreducible k-points): 28 s on 4 vCPUs (AMD EPYC).", "Together these used 45 vCPU-minutes."]}}